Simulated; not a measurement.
{"formula": "FeGe", "space_group": "Pnma", "property": "optical response and colour of a metal", "method": {"name": "r²SCAN", "program": "dft", "known_error": "In our tests on 21 metals, its reflectance near 633 nm missed the measured one by 4 percentage points in the median, but by 19 to 28 in copper, TiN and AuAl₂, and in an earlier test by 38 in VN."}, "notes": ["The spectrum is that of independent particles, without local fields or spin–orbit coupling. The free electrons' damping isn't calculated, but taken as 0.1 eV. The transitions between bands are smeared by 0.1 eV, and their lifetimes, which would smooth peaks and dips, are left out.", "A reflectance is a flat surface's at normal incidence, and the colour is that of its mirror reflection in daylight. They and ε are means over polarisations. The film is free-standing and has that mean ε, and the sunlight is AM1.5G. The sphere is far smaller than the wavelength, and a value for a range is a mean over photon energy.", "These are the figures of the magnetic order that is given, and can change much with that order. The plasma energy and colour can be far off if the moments are false.", "The lowest plasmon is taken as the first energy at which ε₁ rises through zero with an ε₂ under 2, or under 5 if that zero is sharp. The strongest peak of energy loss can lie far higher. Over 8 eV ε₁ often grazes zero, so the plasmon can be many eV wide, and another zero could have counted. Its energy hasn't been tested against measurement.", "The remaining notes are on the crystal's structure and ground state.", "r²SCAN puts the magnetic metals Cr, Fe and Co too low in energy beside many of their compounds, so one that has been made can seem unstable, most of all where that element is among its competing phases.", "r²SCAN can give a metal moments that are too large, or that the real one lacks, and can choose the wrong order."], "caution": "The crystal's structure or ground state is in some doubt; see the notes after the results.", "structure": {"cell": {"a": 5.67, "b": 3.259, "c": 5.979}, "sites": [["Fe", "4c", 0.0055, 0.25, 0.1705], ["Ge", "4c", 0.1767, 0.25, 0.5772]], "relaxed_in": "r²SCAN", "starting_structure": "a calculated one from the Alexandria database"}, "values": {"unscreened_plasma_energy_of_free_electrons_eV": 4.2, "least_unscreened_plasma_energy_over_polarisations_eV": 3.46, "polarisation_of_plasmon_and_onset": "along a", "lowest_plasmon_eV": 19.11, "interband_onset_eV": null, "reflectance_percent": {"450 nm": 48, "550 nm": 50, "633 nm": 54, "650 nm": 54}, "permittivity_at_633_nm": {"ε1": 0.33, "ε2": 20}, "interband_ε2": {"0.5 eV": 51, "0.75 eV": 40, "1 eV": 31, "1.25 eV": 28, "1.5 eV": 26, "2 eV": 19, "3 eV": 13, "5 eV": 13}, "colour_CIELAB": {"L*": 77, "a*": 1, "b*": 3, "C*": 3}, "sunlight_absorbed_by_an_opaque_piece_percent": 44, "daylight_through_a_10_nm_film_percent": 25, "width_of_hyperbolic_range_eV": 0.0, "absorption_of_a_small_sphere_in_water_um2_per_um3": {"400 to 700 nm": 15, "700 to 1350 nm": 5.1}, "mean_interband_ε2_from_800_to_2500_nm": 34}, "ground_state": {"method": "r²SCAN", "program": "dft", "energy_above_hull_meV_per_atom": 113, "magnetic_order": "ferromagnetic"}, "notes_on_the_results": {"notes": ["The free electrons' plasma energy is 4.20 eV (4.9 along a, 4.1 along b and 3.5 along c). The plasmon is given for light polarised along a, where the crystal conducts best. That polarisation's ε₁ first rises through zero at 2.44 eV, but with an ε₂ of 15 that is too damped to count as a plasmon. The lowest zero that is sharp, or has little loss, is the plasmon at 19.11 eV.", "For light polarised along a, the ε₂ of the transitions between bands is already over 1 at 0.3 eV, the lowest energy that is looked at, so no onset is given. A clear window, in which it stays under 1 just above the plasmon, is looked for only where the plasmon lies under 5 eV.", "At 633 nm, by axis, ε is −2.0 + 20i along a, 0.05 + 20i along b and 2.9 + 20i along c. Depending on the polarisation, it reflects 55% along a, 54% along b and 52% along c, a contrast of 4 points by the unrounded values.", "The absorption of a small sphere of it in water has no strong, clear peak between 0.5 and 5 eV, but rises to 39 μm² per μm³ by 5 eV. The sphere's plasmon needs ε₁ near −3.5 and a small ε₂.", "From 0.77 eV to 2.43 eV, ε₁ is negative for one polarisation and positive for another, and that is the widest of several such stretches. But to count as hyperbolic it has to be larger in size than ε₂ in both, and no such range is 0.05 eV wide. Within that stretch it comes nearest at 1.04 eV, where ε is −7.2 + 30i along a, −8.8 + 37i along b and 6.4 + 26i along c.", "The remaining notes are on the crystal's structure and ground state.", "Another structure of this formula, one from the Materials Project in space group P6/mmm, lies 54 meV per atom below the crystal."]}, "run_times": {"this_property": ["r²SCAN single point with independent-particle optics (8 atoms, 792 k-points, 396-point k-mesh for the optics, 121 bands, k·p interpolation between the k-points, spin-polarised): 1.7 min on 16 vCPUs (Intel Xeon)."]}}